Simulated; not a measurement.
{"material": "amorphous SiO₂/largely crystalline HfO₂ with an oxide layer of 75% Zr and 25% Ta", "family": "dipole layers between amorphous silica and largely crystalline hafnia", "design": {"dopant": "Zr", "codopant": "Ta", "share": 25}, "added_cations_1e14_per_cm2": {"Ta": 1.81, "Zr": 5.44}, "method": "Learned potentials made this structure. NEP89 quenched the two films, and PET-MAD relaxed them, and then, with every mass set to 25 u, melted the middle of the stack at 5000 K, held it at 3200 K for 4.5 ps, cooled it to 1400 K in 9 ps and then to 100 K, and relaxed it. r²SCAN at 500 eV (PAW, Γ point, dipole correction) then relaxed it for up to 12 steps, towards 0.12 eV/Å. Atoms tagged 0 stayed where the potentials put them, and those tagged 2 moved as one body. The undoped stacks' and crystalline oxides' values were calculated beforehand in the DFT code, with the same PAW files. A threshold shift is the vacuum step of a blank, which is the same stack with a layer of HfO₂, less this stack's.", "check_against_measurements": "This method missed its check: for six elements, differences between mean shifts were 0.32 V off, where 0.25 was allowed and predicting no change gives 0.44. That supports a large change's direction, and not its size. The other quantities are unchecked. No measured shift was compared for Zr.", "limits": "There is no silicon channel, gate metal or fixed charge, and the layer was put at the interface by hand. The potentials have no explicit long-range electrostatics. PET-MAD's energies favour large dipoles more than r²SCAN's do, so it probably exaggerates differences between layers. The slab's free faces can set its gap. The melt's height is fixed by an assumed volume for each oxide, which the added thickness mostly repeats.", "note": "This is one small glass. Its step scatters from glass to glass by 0.6 to 1.2 V, depending on the layer, so only the mean of many is a prediction. A state's shares are as the DFT code divides it among the atoms, and another division would give other shares.", "zero_of_the_shifts": "The blank only adds HfO₂ to HfO₂, which should shift nothing, yet its vacuum step lies 0.26 ± 0.05 V from that of the stack with no layer, for an unknown cause. So the zero of these shifts is unsure by about that much, and those from the blank were mostly more negative than the measured ones. This layer's mean shift is negative from the blank and positive from the stack with no layer, so the calculation doesn't show which way it moves a threshold.", "threshold_shift_of_all_cells_V": {"mean": -0.126, "standard_error": 0.059, "cells": 127, "mean_from_the_stack_with_no_layer": 0.139}, "r2SCAN": {"vacuum_step_hafnia_less_silica_eV": -1.184, "slab_gap_eV": 3.833, "highest_filled_state_shares": {"O": 0.96, "Si": 0.0, "Hf": 0.03, "Zr": 0.01, "Ta": 0.0}, "lowest_empty_state_shares": {"O": 0.36, "Si": 0.01, "Hf": 0.25, "Zr": 0.02, "Ta": 0.37}, "threshold_shift_V": -0.638, "largest_force_left_eV_per_angstrom": 0.048, "dopants": {"Ta": {"effective_coordination_number": 5.53, "oxygen_bond_angstrom": 1.972, "share_of_its_oxygens_on_Si": 0.2, "share_of_its_oxygens_on_Hf": 0.6}, "Zr": {"effective_coordination_number": 4.77, "oxygen_bond_angstrom": 2.04, "share_of_its_oxygens_on_Si": 0.52, "share_of_its_oxygens_on_Hf": 0.35}}, "Si_O_Si_bridges": 40, "oxygens_on_one_Si": 16, "O_O_bonds": 0}, "structure_from_the_learned_potentials": {"cell_angstrom": [10.5, 10.5, 29.0], "elements": "O O Si O O O O O O Si Si Si Si O O Si O Si O O O Si Si O O Si O O Si O O O O Si O Si Si O O Si O O O O O O O O Si O O O Si O O O O Si Si Si Si O Si Si O O O O O Si O O Hf O O Hf O Hf Hf O O O Hf Hf O O Hf O Hf O Hf O O O Hf O Hf O O O O O Hf O O O O O O O O O O O O O O O O Hf O O Hf Hf O O O Hf O O Hf Hf O O O Hf O O Hf Hf O Hf Hf Hf O O Zr O O O Ta O O O Zr O O Ta Zr Zr O Zr O O O O O Zr O", "tags": "1100100101001000111011101110101010011110011010010110010101100001001110102121212121212111222222121111122122221112111121111112112222112222122121221111111111111111111111111", "positions_angstrom": [[8.577, 8.577, 13.491], [4.393, 8.556, 9.708], [0.344, 5.976, 6.015], [9.718, 9.804, 5.204], [4.084, 2.707, 10.308], [4.152, 6.838, 7.702], [7.251, 0.693, 5.088], [8.159, 0.404, 14.447], [0.529, 8.757, 7.322], [8.639, 0.281, 10.133], [0.458, 9.596, 8.694], [3.5, 6.407, 6.275], [3.035, 5.806, 10.652], [6.832, 5.11, 6.565], [0.654, 3.058, 7.747], [5.507, 4.121, 6.434], [7.132, 0.064, 9.519], [4.589, 4.728, 15.627], [8.009, 5.568, 8.976], [6.113, 8.684, 7.708], [2.487, 2.324, 12.555], [4.839, 3.917, 9.472], [7.21, 5.66, 10.381], [4.323, 5.068, 5.818], [10.171, 7.812, 11.486], [1.17, 7.984, 11.008], [5.502, 8.909, 12.055], [5.189, 3.599, 7.942], [0.334, 2.052, 9.031], [5.562, 2.706, 5.562], [2.644, 6.996, 16.671], [8.28, 10.356, 7.291], [1.131, 4.931, 15.722], [6.818, 10.139, 7.974], [4.544, 0.043, 5.172], [2.451, 8.706, 13.796], [2.667, 2.912, 11.064], [2.527, 4.508, 11.554], [9.522, 9.578, 9.496], [5.759, 1.071, 5.725], [3.595, 9.379, 7.322], [1.41, 2.473, 10.166], [6.107, 4.438, 10.33], [9.48, 6.137, 6.945], [2.124, 8.279, 12.289], [8.721, 3.647, 7.295], [3.735, 7.748, 5.313], [1.466, 9.108, 9.856], [0.486, 8.895, 5.688], [9.377, 1.747, 9.764], [8.117, 5.651, 11.71], [1.92, 6.02, 6.493], [4.563, 8.34, 8.126], [0.598, 5.883, 13.101], [1.916, 9.595, 5.244], [3.674, 5.046, 9.398], [0.292, 7.362, 5.119], [5.148, 7.82, 10.947], [2.17, 5.432, 16.86], [8.717, 0.44, 5.82], [3.476, 9.358, 5.694], [0.119, 4.393, 5.536], [10.071, 3.192, 6.531], [8.929, 10.124, 13.204], [9.642, 1.796, 5.818], [0.574, 0.648, 8.318], [5.37, 6.101, 15.958], [1.734, 6.633, 10.282], [10.084, 3.261, 19.759], [8.234, 5.179, 7.432], [8.46, 0.174, 11.743], [5.866, 0.78, 7.321], [6.632, 5.908, 22.385], [1.495, 1.905, 18.704], [4.884, 7.021, 22.094], [8.793, 6.905, 16.866], [6.631, 4.534, 23.857], [6.127, 2.005, 18.316], [1.385, 3.244, 23.485], [1.555, 5.033, 18.353], [3.134, 4.535, 23.856], [3.031, 5.985, 20.236], [8.384, 8.494, 23.481], [1.268, 9.997, 19.814], [1.386, 9.749, 21.899], [3.139, 0.106, 20.264], [6.794, 2.143, 14.759], [10.228, 5.687, 20.3], [3.132, 5.908, 22.383], [3.133, 9.784, 23.857], [10.134, 0.661, 22.381], [10.133, 4.537, 23.858], [3.134, 2.094, 23.912], [6.634, 7.344, 23.91], [1.193, 6.856, 19.519], [1.385, 4.498, 21.902], [8.494, 4.788, 19.511], [10.456, 8.395, 20.13], [0.404, 3.083, 14.072], [4.27, 1.15, 17.861], [6.641, 5.398, 20.271], [8.382, 4.499, 21.902], [8.384, 3.244, 23.485], [5.562, 3.844, 18.359], [10.134, 2.096, 23.909], [3.133, 7.343, 23.908], [4.884, 1.772, 22.095], [10.134, 7.347, 23.909], [0.286, 7.072, 17.622], [9.073, 6.064, 15.022], [3.505, 4.519, 16.862], [8.382, 9.748, 21.897], [3.63, 4.893, 14.319], [6.536, 8.567, 20.272], [4.151, 6.63, 11.472], [6.966, 1.278, 16.618], [8.383, 7.023, 22.094], [3.461, 3.262, 20.064], [4.822, 8.639, 18.11], [7.828, 9.863, 16.276], [0.771, 10.334, 17.723], [7.902, 2.752, 18.956], [9.594, 1.678, 18.587], [6.633, 0.658, 22.385], [10.076, 0.511, 20.265], [6.162, 0.786, 19.951], [10.133, 9.787, 23.851], [1.385, 8.494, 23.481], [4.883, 9.746, 21.9], [1.385, 1.775, 22.094], [8.405, 8.823, 19.817], [1.561, 3.673, 19.867], [4.884, 4.496, 21.9], [6.634, 2.094, 23.911], [6.634, 9.785, 23.856], [4.884, 8.492, 23.484], [8.396, 7.016, 18.915], [8.383, 1.775, 22.094], [3.133, 0.658, 22.386], [4.718, 4.768, 19.825], [1.383, 7.024, 22.093], [4.99, 9.686, 19.764], [10.133, 5.909, 22.386], [4.884, 3.243, 23.483], [8.357, 10.234, 18.292], [2.838, 9.708, 16.523], [9.627, 3.982, 15.655], [6.45, 7.096, 10.345], [2.233, 1.808, 15.686], [8.196, 3.42, 14.448], [2.535, 0.958, 17.277], [2.872, 10.318, 13.637], [5.503, 3.419, 15.517], [3.879, 8.174, 14.338], [4.855, 8.004, 16.272], [7.129, 8.024, 16.621], [2.112, 8.474, 18.766], [1.161, 8.588, 16.768], [1.37, 1.323, 13.891], [4.972, 10.035, 13.572], [1.243, 8.469, 14.835], [1.796, 4.527, 13.675], [8.854, 4.9, 17.458], [9.642, 8.82, 16.312], [9.831, 2.308, 16.732], [5.631, 1.346, 13.372], [10.492, 0.065, 13.343], [9.277, 6.731, 12.958], [5.835, 9.67, 15.329]]}, "structure_after_r2SCAN": {"cell_angstrom": [10.5, 10.5, 29.0], "elements": "O O Si O O O O O O Si Si Si Si O O Si O Si O O O Si Si O O Si O O Si O O O O Si O Si Si O O Si O O O O O O O O Si O O O Si O O O O Si Si Si Si O Si Si O O O O O Si O O Hf O O Hf O Hf Hf O O O Hf Hf O O Hf O Hf O Hf O O O Hf O Hf O O O O O Hf O O O O O O O O O O O O O O O O Hf O O Hf Hf O O O Hf O O Hf Hf O O O Hf O O Hf Hf O Hf Hf Hf O O Zr O O O Ta O O O Zr O O Ta Zr Zr O Zr O O O O O Zr O", "tags": "1100100101001000111011101110101010011110011010010110010101100001001110102121212121212111222222121111122122221112111121111112112222112222122121221111111111111111111111111", "positions_angstrom": [[8.539, 8.488, 13.44], [4.391, 8.519, 9.712], [0.344, 5.976, 6.015], [9.718, 9.804, 5.204], [4.067, 2.646, 10.277], [4.152, 6.838, 7.702], [7.251, 0.693, 5.088], [8.068, 0.292, 14.4], [0.529, 8.757, 7.322], [8.628, 0.274, 10.121], [0.458, 9.596, 8.694], [3.5, 6.407, 6.275], [3.014, 5.739, 10.644], [6.832, 5.11, 6.565], [0.654, 3.058, 7.747], [5.507, 4.121, 6.434], [7.12, 0.058, 9.516], [4.49, 4.559, 15.647], [8.013, 5.532, 8.979], [6.113, 8.684, 7.708], [2.476, 2.216, 12.533], [4.838, 3.867, 9.475], [7.202, 5.58, 10.378], [4.323, 5.068, 5.818], [10.13, 7.712, 11.419], [1.131, 7.9, 10.958], [5.51, 8.796, 12.061], [5.189, 3.599, 7.942], [0.316, 2.049, 9.024], [5.562, 2.706, 5.562], [2.49, 6.821, 16.642], [8.28, 10.356, 7.291], [1.038, 4.744, 15.667], [6.818, 10.139, 7.974], [4.544, 0.043, 5.172], [2.366, 8.562, 13.767], [2.662, 2.838, 11.058], [2.525, 4.433, 11.542], [9.521, 9.579, 9.489], [5.759, 1.071, 5.725], [3.595, 9.379, 7.322], [1.387, 2.445, 10.166], [6.114, 4.347, 10.338], [9.48, 6.137, 6.945], [2.075, 8.204, 12.238], [8.721, 3.647, 7.295], [3.735, 7.748, 5.313], [1.453, 9.048, 9.834], [0.486, 8.895, 5.688], [9.356, 1.742, 9.746], [8.112, 5.548, 11.7], [1.92, 6.02, 6.493], [4.563, 8.34, 8.126], [0.593, 5.818, 13.071], [1.916, 9.595, 5.244], [3.684, 5.004, 9.395], [0.292, 7.362, 5.119], [5.128, 7.738, 10.936], [2.038, 5.257, 16.828], [8.717, 0.44, 5.82], [3.476, 9.358, 5.694], [0.119, 4.393, 5.536], [10.071, 3.192, 6.531], [8.88, 10.04, 13.172], [9.642, 1.796, 5.818], [0.574, 0.648, 8.318], [5.286, 5.918, 15.98], [1.715, 6.552, 10.24], [9.898, 3.11, 19.673], [8.234, 5.179, 7.432], [8.451, 0.145, 11.726], [5.866, 0.78, 7.321], [6.427, 5.74, 22.296], [1.323, 1.726, 18.65], [4.679, 6.854, 22.005], [8.643, 6.729, 16.79], [6.426, 4.367, 23.768], [5.99, 1.808, 18.243], [1.18, 3.076, 23.396], [1.371, 4.84, 18.286], [2.929, 4.368, 23.767], [2.831, 5.81, 20.15], [8.179, 8.327, 23.392], [1.066, 9.812, 19.742], [1.181, 9.582, 21.809], [2.932, -0.059, 20.182], [6.691, 2.01, 14.709], [10.025, 5.528, 20.216], [2.927, 5.74, 22.293], [2.928, 9.617, 23.768], [9.928, 0.494, 22.292], [9.928, 4.37, 23.769], [2.929, 1.926, 23.822], [6.429, 7.176, 23.821], [0.998, 6.676, 19.437], [1.18, 4.331, 21.812], [8.302, 4.624, 19.424], [10.254, 8.227, 20.041], [0.343, 2.962, 13.991], [4.156, 0.839, 17.879], [6.446, 5.236, 20.18], [8.177, 4.332, 21.813], [8.179, 3.076, 23.395], [5.393, 3.619, 18.319], [9.929, 1.928, 23.82], [2.928, 7.176, 23.818], [4.679, 1.605, 22.005], [9.929, 7.179, 23.82], [0.121, 6.882, 17.546], [9.007, 5.911, 14.952], [3.391, 4.371, 16.875], [8.177, 9.581, 21.808], [3.553, 4.738, 14.326], [6.335, 8.435, 20.176], [4.11, 6.574, 11.472], [6.842, 1.115, 16.546], [8.178, 6.856, 22.004], [3.274, 3.091, 19.996], [4.67, 8.459, 18.038], [7.717, 9.713, 16.197], [0.636, 10.166, 17.64], [7.742, 2.588, 18.858], [9.432, 1.524, 18.509], [6.428, 0.491, 22.295], [9.884, 0.354, 20.18], [6.016, 0.631, 19.911], [9.928, 9.62, 23.761], [1.18, 8.327, 23.392], [4.678, 9.578, 21.811], [1.18, 1.608, 22.005], [8.201, 8.653, 19.745], [1.377, 3.483, 19.808], [4.679, 4.329, 21.81], [6.429, 1.926, 23.821], [6.429, 9.618, 23.767], [4.679, 8.324, 23.394], [8.205, 6.847, 18.823], [8.178, 1.607, 22.004], [2.928, 0.491, 22.296], [4.526, 4.595, 19.734], [1.178, 6.856, 22.003], [4.79, 9.567, 19.667], [9.928, 5.742, 22.296], [4.679, 3.075, 23.394], [8.193, 10.066, 18.215], [2.68, 9.534, 16.459], [9.531, 3.822, 15.587], [6.417, 6.998, 10.334], [2.174, 1.675, 15.682], [8.098, 3.275, 14.388], [2.404, 0.764, 17.256], [2.784, 10.18, 13.649], [5.39, 3.241, 15.525], [3.788, 8.01, 14.297], [4.773, 7.838, 16.218], [7.007, 7.875, 16.513], [1.933, 8.299, 18.715], [1.013, 8.403, 16.693], [1.33, 1.214, 13.874], [4.88, 9.911, 13.539], [1.134, 8.267, 14.762], [1.734, 4.415, 13.635], [8.702, 4.73, 17.365], [9.528, 8.654, 16.248], [9.708, 2.138, 16.648], [5.523, 1.219, 13.332], [10.445, -0.047, 13.364], [9.26, 6.646, 12.933], [5.716, 9.541, 15.29]]}, "run_times": ["melt and quench of 2 cells with the learned potential PET-MAD, 64 runs (169 atoms): 3,575 to 5,745 s each on 4 vCPUs (AMD EPYC).", "r²SCAN relaxation, 128 runs (169 atoms): 101 to 1,097 s each on 16 vCPUs (AMD EPYC, Intel Xeon).", "HSE06 single point, 4 runs (169 atoms): 649 to 826 s each on 16 vCPUs (AMD EPYC, Intel Xeon)."]}